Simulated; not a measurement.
{"material": "amorphous Al₂Zn₂O₅ on monolayer MoS₂", "family": "amorphous insulators on monolayer channels", "design": {"channel": "MoS2", "host": "Zn", "guest": "Al", "share": 0.5, "nitrogen": 0}, "what": "one periodic stack of amorphous Al₂Zn₂O₅ and monolayer MoS₂, with two interfaces", "formula": "Al32Mo12Zn32H8O84S24", "method": "A stack is periodic, with one perfect trigonal prismatic sheet of 12 formula units between the two faces of a film of the insulator. The film was melted and quenched alone by the learned potential PET-MAD, with every mass set to 25 u, and four hydrogens on each face, which extra anions balance (two H₂O in an oxide). Restraints kept it within 21 Å, the anions apart, and each hydrogen on an anion near its face. That potential, with D3's dispersion, laid the sheet on the film and set the stack's height. Then r²SCAN+rVV10 relaxed its atoms for up to about eight steps at Γ, and r²SCAN at one other k-point lined up the sheet and the film's middle by the potentials at their atoms. The insulator's edges are medians over 6 cells of the glass alone, which PET-MAD quenched and r²SCAN relaxed. They are from PBE0 with 1/ε∞ of exact exchange, in one snapshot of PET-MAD's zero-point and 300 K vibrations. The sheet is cut from the 2H crystal, as r²SCAN+rVV10 relaxes that. Its edges are the free sheet's in HSE06, each moved as spin–orbit coupling moves r²SCAN's. The code is our DFT code, but for the crystal, the spin–orbit shifts and the glass's ε∞, which are VASP's.", "check_against_measurements": {"summary": "This method failed its check, against 20 barriers for holes by photoemission on MoS₂ and WS₂ of one or more layers. A change of insulator was 1.31 eV off (root mean square), where 0.5 was allowed and predicting no change gives 1.28. The values were 1.0 eV off, and the worst, one each of TiO₂ and ZnO, 2.5 eV. Three changes of channel on silica were 0.95 eV off, against 0.57. Six conduction edges by internal photoemission were from 0.4 eV too low to 1.4 eV too high. These figures are from before hydrogen was tethered to the anions in the melt. The channel's gap, which the barrier for electrons subtracts, is unchecked, as are the density, the permittivity and the bonds.", "properties": {}}, "caveats": ["The barriers rest on the dipoles of the film's faces, which the potential and the assumed amount of hydrogen set, and the standard errors leave that out. The potential feels no long-range field, and nothing keeps a film unpolarised. So a stack's barriers are for the film's middle, between faces whose own can differ by 2 eV. An insulator that is grown on a sheet may meet it quite differently, and its screening of the sheet's gap isn't included.", "A stack has a gap if r²SCAN gives it over 0.3 eV at its one k-point. The others are averaged in, and the mean is unsound if they are the majority.", "By our own rule, a cell is partly crystallised if its cations' strongest Bragg peak is over half a perfect crystal's. Glassy ones have 0.15 to 0.4 of it, and some lie between.", "The hybrid's gaps of these glasses can miss those of real films by about 2 eV either way. Silica's is 9.9 eV against a measured 8.9 (Afanas'ev and Stesmans, 2000).", "The quick quench leaves defects in some films, such as molecules of water, or silicon with under four anions."], "against_photoemission": "This very pair wasn't compared. In the check's Al₂O₃ on monolayer MoS₂, the insulator's conduction edge over the channel's valence edge is 0.31 eV above one group's measured value, and the barrier for holes is 0.61 eV below one group's measured value. In the check's Al₂O₃ on multilayer MoS₂, the barrier for holes is within 0.1 eV of the median of 2 series of measurements (whose values span 0.0 eV). In the check's Al₀.₅₇Hf₀.₄₃O₁.₇₂ on multilayer MoS₂, the barrier for holes is 0.18 eV below one group's measured value. In the check's Al₀.₇₁Hf₀.₂₉O₁.₆₅ on multilayer MoS₂, the barrier for holes is 0.25 eV below one group's measured value. In the check's ZnO on multilayer MoS₂, the barrier for holes is 2.50 eV below one group's measured value. This design may miss by another amount.", "this_stack": {"electron_barrier_ev": 1.176, "hole_barrier_ev": 2.036, "r2scan_gap_at_one_k_point_ev": 2.071}, "mean_of_all_stacks": {"electron_barrier_ev": 1.487, "hole_barrier_ev": 1.724, "percent_with_a_gap": 100.0}, "partly_crystallised": false, "strongest_bragg_peak_of_the_cations": 0.181, "closest_pair_across_without_hydrogen": {"atoms": "S–O", "angstrom": 2.86}, "hydrogens_on_no_anion": 0, "oxygens_with_two_or_more_hydrogens": 1, "quench_ps": 15.0, "structure_from_learned_potential": {"lattice_angstrom": [[11.0, 0.0, 0.0], [-5.5, 9.526, 0.0], [0.0, 0.0, 26.64]], "sites_fractional": [["Mo", 0.1744, 0.6818, 0.0573], ["S", 0.8412, 0.3481, 0.9988], ["S", 0.842, 0.3483, 0.1157], ["Mo", 0.3428, 0.0156, 0.0587], ["S", 0.0082, 0.683, 0.9992], ["S", 0.0086, 0.6812, 0.1163], ["Mo", 0.1755, 0.1823, 0.0584], ["S", 0.8434, 0.8493, 0.9992], ["S", 0.8409, 0.8488, 0.1161], ["Mo", 0.3414, 0.5149, 0.0572], ["S", 0.0092, 0.181, 0.9992], ["S", 0.0075, 0.1823, 0.1161], ["Mo", 0.5089, 0.8494, 0.0572], ["S", 0.1732, 0.515, 0.9988], ["S", 0.1729, 0.5144, 0.1149], ["Mo", 0.5089, 0.3482, 0.0577], ["S", 0.1773, 0.0167, 0.0011], ["S", 0.1753, 0.0158, 0.1172], ["Mo", 0.6765, 0.6826, 0.0569], ["S", 0.3418, 0.3468, 0.9995], ["S", 0.3429, 0.3497, 0.116], ["Mo", 0.8416, 0.0148, 0.0575], ["S", 0.5093, 0.6828, 0.9988], ["S", 0.5107, 0.6837, 0.1146], ["Mo", 0.6754, 0.1817, 0.0575], ["S", 0.3416, 0.8496, 0.9994], ["S", 0.342, 0.8473, 0.1161], ["Mo", 0.8424, 0.5148, 0.0574], ["S", 0.5081, 0.1811, 0.9997], ["S", 0.5101, 0.183, 0.1165], ["Mo", 0.0087, 0.8488, 0.0582], ["S", 0.6756, 0.5148, 0.9991], ["S", 0.6767, 0.5162, 0.1151], ["Mo", 0.0073, 0.3477, 0.057], ["S", 0.6757, 0.0155, 0.9989], ["S", 0.675, 0.0153, 0.1159], ["O", 0.0557, 0.225, 0.4526], ["O", 0.1437, 0.492, 0.5002], ["O", 0.8797, 0.2245, 0.5406], ["Al", 0.0562, 0.8222, 0.4339], ["O", 0.3074, 0.4964, 0.8961], ["Al", 0.3567, 0.1041, 0.4164], ["O", 0.8953, 0.7727, 0.4648], ["O", 0.9163, 0.1026, 0.7568], ["O", 0.9884, 0.339, 0.8573], ["Zn", 0.3238, 0.5553, 0.3543], ["O", 0.4062, 0.4904, 0.3046], ["O", 0.9697, 0.9001, 0.289], ["O", 0.2881, 0.4894, 0.4233], ["O", 0.3234, 0.6336, 0.7192], ["O", 0.8349, 0.3764, 0.3208], ["Al", 0.0526, 0.2697, 0.3244], ["Zn", 0.5476, 0.7619, 0.4034], ["O", 0.4129, 0.7521, 0.3588], ["Zn", 0.2298, 0.2097, 0.7991], ["O", 0.1051, 0.2464, 0.5576], ["O", 0.0811, 0.009, 0.8043], ["O", 0.3229, 0.9232, 0.5626], ["O", 0.8713, 0.5966, 0.62], ["O", 0.3773, 0.1313, 0.3525], ["O", 0.1292, 0.418, 0.2823], ["O", 0.583, 0.0137, 0.6965], ["O", 0.7283, 0.1759, 0.3925], ["Al", 0.2314, 0.9937, 0.5993], ["O", 0.7617, 0.6162, 0.3204], ["Zn", 0.3022, 0.5594, 0.6503], ["O", 0.6754, 0.8309, 0.3016], ["Zn", 0.7416, 0.1577, 0.3175], ["O", 0.3678, 0.1815, 0.5725], ["O", 0.4391, 0.774, 0.6326], ["Al", 0.615, 0.0663, 0.4388], ["O", 0.8686, 0.9987, 0.8687], ["O", 0.6773, 0.4567, 0.5158], ["Zn", 0.4467, 0.5399, 0.8383], ["O", 0.7384, 0.5154, 0.7222], ["O", 0.295, 0.9272, 0.7263], ["O", 0.9312, 0.5084, 0.5431], ["O", 0.892, 0.9564, 0.3811], ["O", 0.1297, 0.346, 0.7071], ["Al", 0.0992, 0.398, 0.4355], ["Al", 0.0444, 0.6366, 0.6355], ["Al", 0.5907, 0.5395, 0.5454], ["Al", 0.1605, 0.3653, 0.863], ["Al", 0.2763, 0.4187, 0.2535], ["O", 0.0543, 0.9007, 0.904], ["Zn", 0.1423, 0.052, 0.2619], ["O", 0.4239, 0.7711, 0.5203], ["Zn", 0.9528, 0.9177, 0.6458], ["O", 0.1755, 0.0054, 0.4315], ["Zn", 0.0407, 0.4109, 0.5655], ["Al", 0.2138, 0.2389, 0.6816], ["O", 0.1313, 0.7439, 0.4715], ["O", 0.0327, 0.1215, 0.6664], ["Zn", 0.2921, 0.2954, 0.5555], ["O", 0.5676, 0.4898, 0.8102], ["O", 0.0482, 0.4904, 0.7729], ["Al", 0.4422, 0.1114, 0.294], ["O", 0.6139, 0.9946, 0.5681], ["Zn", 0.6072, 0.6349, 0.2913], ["Al", 0.1953, 0.4867, 0.7512], ["Al", 0.8938, 0.4879, 0.7382], ["Al", 0.0333, 0.5684, 0.4903], ["O", 0.5987, 0.6232, 0.4183], ["Al", 0.3806, 0.1174, 0.7147], ["O", 0.6415, 0.9218, 0.4493], ["O", 0.0211, 0.3574, 0.373], ["O", 0.4995, 0.1691, 0.7684], ["O", 0.04, 0.6799, 0.2761], ["Zn", 0.2244, 0.8116, 0.2534], ["Al", 0.0381, 0.0214, 0.8673], ["O", 0.5657, 0.7396, 0.86], ["Al", 0.6881, 0.2012, 0.6656], ["Zn", 0.4376, 0.4442, 0.4391], ["Al", 0.1226, 0.8274, 0.7039], ["O", 0.7871, 0.8143, 0.7888], ["Al", 0.4536, 0.29, 0.6263], ["O", 0.9619, 0.4525, 0.4406], ["O", 0.1717, 0.2267, 0.3503], ["O", 0.8671, 0.9833, 0.511], ["O", 0.4214, 0.4695, 0.5187], ["Al", 0.9463, 0.7378, 0.3142], ["O", 0.0516, 0.9454, 0.5819], ["O", 0.5789, 0.5123, 0.2281], ["O", 0.3094, 0.2317, 0.7359], ["O", 0.5335, 0.2277, 0.6714], ["Zn", 0.3233, 0.874, 0.4914], ["Zn", 0.6475, 0.8639, 0.5237], ["Zn", 0.0784, 0.1012, 0.4043], ["O", 0.3685, 0.7721, 0.2447], ["O", 0.8419, 0.4986, 0.8037], ["Zn", 0.6809, 0.4145, 0.3225], ["O", 0.601, 0.4614, 0.6038], ["Al", 0.7705, 0.4594, 0.5767], ["O", 0.9882, 0.7351, 0.3773], ["O", 0.4513, 0.2746, 0.4456], ["Al", 0.9415, 0.211, 0.7035], ["Zn", 0.5076, 0.853, 0.2977], ["O", 0.5249, 0.297, 0.2816], ["Zn", 0.3887, 0.8278, 0.6999], ["Al", 0.7036, 0.1713, 0.5497], ["O", 0.2522, 0.4299, 0.8045], ["Zn", 0.9566, 0.15, 0.6055], ["Zn", 0.8128, 0.8926, 0.4444], ["O", 0.5583, 0.0486, 0.2942], ["O", 0.4317, 0.0035, 0.4376], ["O", 0.2703, 0.1026, 0.6579], ["Zn", 0.6581, 0.9073, 0.659], ["O", 0.7125, 0.2821, 0.599], ["O", 0.0701, 0.6177, 0.8785], ["Zn", 0.3417, 0.5847, 0.4996], ["Zn", 0.582, 0.3648, 0.7654], ["O", 0.0261, 0.6388, 0.7032], ["Al", 0.4352, 0.8601, 0.5781], ["Al", 0.8511, 0.9494, 0.3172], ["Zn", 0.3517, 0.2837, 0.3185], ["Zn", 0.7566, 0.6237, 0.7899], ["Al", 0.9442, 0.9529, 0.761], ["Al", 0.8534, 0.3608, 0.3894], ["O", 0.16, 0.207, 0.8692], ["O", 0.8328, 0.3109, 0.7106], ["Zn", 0.737, 0.6205, 0.6637], ["O", 0.7238, 0.4207, 0.4076], ["Zn", 0.5916, 0.0665, 0.769], ["Al", 0.9819, 0.4917, 0.8337], ["Al", 0.979, 0.1621, 0.5095], ["Al", 0.7175, 0.8834, 0.8337], ["O", 0.675, 0.0126, 0.8165], ["Zn", 0.8741, 0.1574, 0.826], ["O", 0.288, 0.0037, 0.2591], ["O", 0.2333, 0.2452, 0.251], ["O", 0.6519, 0.197, 0.4884], ["Zn", 0.899, 0.8277, 0.5376], ["O", 0.1564, 0.8231, 0.6382], ["O", 0.1275, 0.5381, 0.6195], ["O", 0.8964, 0.1248, 0.3018], ["O", 0.6891, 0.72, 0.5442], ["Al", 0.6295, 0.3392, 0.4649], ["O", 0.3377, 0.3703, 0.639], ["O", 0.8125, 0.1321, 0.6503], ["Zn", 0.0153, 0.5021, 0.2904], ["Zn", 0.7766, 0.6266, 0.4058], ["O", 0.7517, 0.8035, 0.6556], ["O", 0.9998, 0.8803, 0.7138], ["O", 0.3273, 0.5374, 0.2054], ["H", 0.6417, 0.5326, 0.1999], ["H", 0.4093, 0.5566, 0.1866], ["H", 0.5546, 0.4166, 0.2422], ["H", 0.351, 0.6852, 0.2276], ["H", 0.5142, 0.761, 0.8841], ["H", 0.146, 0.9117, 0.9074], ["H", 0.0511, 0.6939, 0.8815], ["H", 0.3286, 0.4808, 0.9297]]}, "structure_after_r2scan": {"lattice_angstrom": [[11.0, 0.0, 0.0], [-5.5, 9.526, 0.0], [0.0, 0.0, 26.64]], "sites_fractional": [["Mo", 0.2154, 0.7433, 0.0595], ["S", 0.8821, 0.4093, 0.0008], ["S", 0.8828, 0.4094, 0.1183], ["Mo", 0.3824, 0.0767, 0.06], ["S", 0.049, 0.743, 0.0012], ["S", 0.0496, 0.743, 0.1186], ["Mo", 0.215, 0.2418, 0.0596], ["S", 0.8826, 0.9095, 0.001], ["S", 0.882, 0.9095, 0.1184], ["Mo", 0.3815, 0.5761, 0.0595], ["S", 0.0488, 0.2423, 0.0007], ["S", 0.0491, 0.2432, 0.1183], ["Mo", 0.5488, 0.9096, 0.0598], ["S", 0.2149, 0.5769, 0.0008], ["S", 0.2143, 0.5767, 0.1175], ["Mo", 0.55, 0.4091, 0.0592], ["S", 0.2157, 0.0758, 0.0014], ["S", 0.2152, 0.076, 0.1187], ["Mo", 0.7157, 0.7433, 0.0595], ["S", 0.3824, 0.4086, 0.0013], ["S", 0.3829, 0.408, 0.1172], ["Mo", 0.8822, 0.0759, 0.0596], ["S", 0.5486, 0.7431, 0.001], ["S", 0.5484, 0.7423, 0.1182], ["Mo", 0.7157, 0.2426, 0.0597], ["S", 0.3825, 0.9104, 0.0011], ["S", 0.3821, 0.9097, 0.1184], ["Mo", 0.8834, 0.5763, 0.0596], ["S", 0.5492, 0.2421, 0.0009], ["S", 0.5495, 0.2433, 0.1186], ["Mo", 0.0489, 0.9094, 0.0598], ["S", 0.7169, 0.5769, 0.0008], ["S", 0.7166, 0.5764, 0.1177], ["Mo", 0.0488, 0.4095, 0.0593], ["S", 0.7155, 0.0758, 0.001], ["S", 0.7157, 0.0761, 0.1184], ["O", 0.0463, 0.2066, 0.4513], ["O", 0.133, 0.4736, 0.4989], ["O", 0.8699, 0.2086, 0.5392], ["Al", 0.048, 0.8071, 0.433], ["O", 0.2998, 0.4895, 0.8948], ["Al", 0.3474, 0.0916, 0.4166], ["O", 0.8871, 0.7572, 0.4642], ["O", 0.9101, 0.0896, 0.7567], ["O", 0.9796, 0.3275, 0.857], ["Zn", 0.3133, 0.5453, 0.3552], ["O", 0.3883, 0.4726, 0.3055], ["O", 0.9511, 0.8815, 0.2888], ["O", 0.2779, 0.469, 0.422], ["O", 0.3149, 0.6186, 0.7185], ["O", 0.8244, 0.3595, 0.3204], ["Al", 0.0339, 0.2475, 0.3208], ["Zn", 0.5429, 0.7518, 0.4006], ["O", 0.3995, 0.7401, 0.3591], ["Zn", 0.2199, 0.1996, 0.7985], ["O", 0.0955, 0.2312, 0.557], ["O", 0.075, 0.9977, 0.8052], ["O", 0.3131, 0.9084, 0.5624], ["O", 0.8643, 0.5831, 0.6184], ["O", 0.3737, 0.1286, 0.3532], ["O", 0.1091, 0.3944, 0.2782], ["O", 0.575, 0.9987, 0.6953], ["O", 0.7182, 0.1594, 0.3919], ["Al", 0.2229, 0.9801, 0.5989], ["O", 0.7482, 0.5988, 0.3216], ["Zn", 0.2923, 0.5418, 0.6498], ["O", 0.6552, 0.811, 0.3037], ["Zn", 0.7257, 0.1407, 0.3166], ["O", 0.3595, 0.1675, 0.572], ["O", 0.4305, 0.7577, 0.632], ["Al", 0.6052, 0.0505, 0.4384], ["O", 0.8615, 0.9863, 0.8685], ["O", 0.6672, 0.4419, 0.5152], ["Zn", 0.4371, 0.5279, 0.8359], ["O", 0.7298, 0.5019, 0.7212], ["O", 0.2876, 0.9129, 0.7261], ["O", 0.9198, 0.4908, 0.5406], ["O", 0.874, 0.939, 0.3808], ["O", 0.1208, 0.3321, 0.7059], ["Al", 0.0905, 0.3803, 0.4342], ["Al", 0.0366, 0.6235, 0.6351], ["Al", 0.581, 0.5244, 0.5452], ["Al", 0.1525, 0.3554, 0.8628], ["Al", 0.2628, 0.4039, 0.2521], ["O", 0.0588, 0.9025, 0.9072], ["Zn", 0.1283, 0.0472, 0.27], ["O", 0.4135, 0.756, 0.5201], ["Zn", 0.9454, 0.9019, 0.6462], ["O", 0.1651, 0.9912, 0.4302], ["Zn", 0.0287, 0.3944, 0.565], ["Al", 0.2052, 0.2239, 0.6809], ["O", 0.1237, 0.7288, 0.4703], ["O", 0.0242, 0.106, 0.666], ["Zn", 0.2827, 0.2815, 0.5558], ["O", 0.5579, 0.4787, 0.8074], ["O", 0.039, 0.4766, 0.7723], ["Al", 0.4304, 0.1004, 0.2939], ["O", 0.604, 0.9796, 0.5681], ["Zn", 0.5925, 0.6161, 0.2937], ["Al", 0.1852, 0.4721, 0.7502], ["Al", 0.8842, 0.4737, 0.7376], ["Al", 0.0248, 0.5523, 0.4885], ["O", 0.5892, 0.6092, 0.4164], ["Al", 0.372, 0.1029, 0.7145], ["O", 0.6314, 0.906, 0.4492], ["O", 0.0126, 0.3354, 0.3714], ["O", 0.4921, 0.1557, 0.7677], ["O", 0.0234, 0.6618, 0.2748], ["Zn", 0.2077, 0.8008, 0.2546], ["Al", 0.0329, 0.0132, 0.8681], ["O", 0.5572, 0.7265, 0.859], ["Al", 0.6803, 0.1872, 0.6649], ["Zn", 0.4312, 0.4317, 0.4396], ["Al", 0.1147, 0.8129, 0.7041], ["O", 0.7807, 0.8018, 0.7891], ["Al", 0.4451, 0.2747, 0.626], ["O", 0.9573, 0.4402, 0.4375], ["O", 0.1438, 0.1841, 0.3408], ["O", 0.8579, 0.9675, 0.5113], ["O", 0.4119, 0.4552, 0.5185], ["Al", 0.9319, 0.7211, 0.3136], ["O", 0.0429, 0.9312, 0.5815], ["O", 0.5744, 0.5035, 0.229], ["O", 0.3007, 0.2177, 0.7355], ["O", 0.5253, 0.2123, 0.6708], ["Zn", 0.3151, 0.8605, 0.4909], ["Zn", 0.6382, 0.8491, 0.5239], ["Zn", 0.064, 0.0824, 0.4018], ["O", 0.3521, 0.7621, 0.2434], ["O", 0.8335, 0.4869, 0.8032], ["Zn", 0.6684, 0.3965, 0.3255], ["O", 0.5928, 0.4465, 0.6034], ["Al", 0.7623, 0.4451, 0.5757], ["O", 0.9794, 0.7217, 0.3762], ["O", 0.4422, 0.2608, 0.4464], ["Al", 0.9332, 0.196, 0.7028], ["Zn", 0.4906, 0.8381, 0.2968], ["O", 0.5176, 0.2863, 0.2809], ["Zn", 0.3803, 0.8127, 0.6989], ["Al", 0.6946, 0.156, 0.5492], ["O", 0.2418, 0.4141, 0.8034], ["Zn", 0.9471, 0.1317, 0.6047], ["Zn", 0.8031, 0.8763, 0.4452], ["O", 0.5431, 0.0339, 0.2931], ["O", 0.4221, 0.9896, 0.4367], ["O", 0.2632, 0.0897, 0.6573], ["Zn", 0.6492, 0.8919, 0.6577], ["O", 0.7048, 0.2682, 0.5983], ["O", 0.064, 0.6056, 0.8776], ["Zn", 0.3309, 0.5693, 0.5001], ["Zn", 0.571, 0.3509, 0.7639], ["O", 0.017, 0.6245, 0.7027], ["Al", 0.4251, 0.8448, 0.578], ["Al", 0.8328, 0.9299, 0.317], ["Zn", 0.3432, 0.2735, 0.3176], ["Zn", 0.7486, 0.6111, 0.7885], ["Al", 0.9382, 0.9404, 0.7617], ["Al", 0.8449, 0.3435, 0.3881], ["O", 0.1529, 0.1983, 0.8696], ["O", 0.824, 0.2965, 0.7102], ["Zn", 0.7272, 0.6048, 0.6623], ["O", 0.7143, 0.4044, 0.4069], ["Zn", 0.5846, 0.0531, 0.7677], ["Al", 0.9733, 0.4796, 0.8329], ["Al", 0.9704, 0.1466, 0.5088], ["Al", 0.71, 0.8711, 0.8335], ["O", 0.6679, 0.0005, 0.816], ["Zn", 0.8664, 0.1456, 0.826], ["O", 0.2698, 0.991, 0.2632], ["O", 0.2304, 0.2349, 0.2466], ["O", 0.6429, 0.1818, 0.4878], ["Zn", 0.8905, 0.812, 0.5377], ["O", 0.1482, 0.8098, 0.6383], ["O", 0.118, 0.5239, 0.6184], ["O", 0.8757, 0.1034, 0.2996], ["O", 0.6799, 0.7044, 0.5429], ["Al", 0.6204, 0.3239, 0.4646], ["O", 0.3285, 0.356, 0.6381], ["O", 0.8053, 0.1188, 0.6495], ["Zn", 0.0017, 0.485, 0.2877], ["Zn", 0.7684, 0.6127, 0.4057], ["O", 0.7436, 0.789, 0.6542], ["O", 0.9933, 0.8673, 0.7145], ["O", 0.3318, 0.5338, 0.2071], ["H", 0.6497, 0.5325, 0.2048], ["H", 0.4227, 0.5535, 0.1954], ["H", 0.5491, 0.406, 0.2428], ["H", 0.3377, 0.6752, 0.2271], ["H", 0.503, 0.7469, 0.8823], ["H", 0.1516, 0.915, 0.9074], ["H", 0.0494, 0.6842, 0.8817], ["H", 0.3268, 0.4739, 0.9276]]}, "definitions": "The barrier for holes is the channel's valence edge less the insulator's, and that for electrons is the insulator's conduction edge less the channel's. By our own rule, the glass's valence edge passes over one filled level for every 20 anions, which in oxides usually puts it 0.2 to 0.7 eV under the highest, and with nitrogen can put it further. Its conduction edge passes over up to as many empty levels that are spread over fewer than ten atoms.", "run_times": ["r²SCAN and HSE06 on the channel in our DFT code, 2 runs (3 to 12 atoms): 8 to 30 s each on 16 vCPUs (AMD EPYC, Intel Xeon).", "melt, quench and vibrations of the glass with PET-MAD, 6 runs (135 atoms): 1,698 to 4,208 s each on 4 vCPUs (AMD EPYC, Intel Xeon).", "r²SCAN relaxation of the glass in our DFT code, 6 runs (135 atoms): 118 to 865 s each on 16 vCPUs (AMD EPYC, Intel Xeon).", "levels of the glass in our DFT code, once with HSE06 and twice with dielectric-dependent PBE0, 6 runs (135 atoms): 339 to 530 s each on 16 vCPUs (AMD EPYC).", "melt and quench of the film with PET-MAD, 16 runs (156 atoms): 2,722 to 3,542 s each on 4 vCPUs (AMD EPYC).", "relaxation of the sheet on the film with PET-MAD and D3, 16 runs (192 atoms): 444 to 958 s each on 4 vCPUs (AMD EPYC).", "r²SCAN+rVV10 relaxation of the stack in our DFT code, 16 runs (192 atoms): 67 to 152 s each on 16 vCPUs (AMD EPYC, Intel Xeon)."]}